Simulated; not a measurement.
{"material": "amorphous SiO₂/largely crystalline HfO₂ with an oxide layer of 75% Sn and 25% Nb", "family": "dipole layers between amorphous silica and largely crystalline hafnia", "design": {"dopant": "Sn", "codopant": "Nb", "share": 25}, "added_cations_1e14_per_cm2": {"Nb": 1.81, "Sn": 5.44}, "method": "Learned potentials made this structure. NEP89 quenched the two films, and PET-MAD relaxed them, and then, with every mass set to 25 u, melted the middle of the stack at 5000 K, held it at 3200 K for 4.5 ps, cooled it to 1400 K in 9 ps and then to 100 K, and relaxed it. r²SCAN at 500 eV (PAW, Γ point, dipole correction) then relaxed it for up to 12 steps, towards 0.12 eV/Å. Atoms tagged 0 stayed where the potentials put them, and those tagged 2 moved as one body. The undoped stacks' and crystalline oxides' values were calculated beforehand in the DFT code, with the same PAW files. A threshold shift is the vacuum step of a blank, which is the same stack with a layer of HfO₂, less this stack's.", "check_against_measurements": "This method missed its check: for six elements, differences between mean shifts were 0.32 V off, where 0.25 was allowed and predicting no change gives 0.44. That supports a large change's direction, and not its size. The other quantities are unchecked. No measured shift was compared for Nb. No measured shift was compared for Sn.", "limits": "There is no silicon channel, gate metal or fixed charge, and the layer was put at the interface by hand. The potentials have no explicit long-range electrostatics. PET-MAD's energies favour large dipoles more than r²SCAN's do, so it probably exaggerates differences between layers. The slab's free faces can set its gap. The melt's height is fixed by an assumed volume for each oxide, which the added thickness mostly repeats.", "note": "This is one small glass. Its step scatters from glass to glass by 0.6 to 1.2 V, depending on the layer, so only the mean of many is a prediction. A state's shares are as the DFT code divides it among the atoms, and another division would give other shares.", "zero_of_the_shifts": "The blank only adds HfO₂ to HfO₂, which should shift nothing, yet its vacuum step lies 0.26 ± 0.05 V from that of the stack with no layer, for an unknown cause. So the zero of these shifts is unsure by about that much, and those from the blank were mostly more negative than the measured ones. This layer's mean shift is negative from the blank and positive from the stack with no layer, so the calculation doesn't show which way it moves a threshold.", "threshold_shift_of_all_cells_V": {"mean": -0.129, "standard_error": 0.076, "cells": 112, "mean_from_the_stack_with_no_layer": 0.129}, "r2SCAN": {"vacuum_step_hafnia_less_silica_eV": -2.926, "slab_gap_eV": 2.778, "highest_filled_state_shares": {"Si": 0.03, "O": 0.96, "Hf": 0.0, "Sn": 0.0, "Nb": 0.0}, "lowest_empty_state_shares": {"Si": 0.01, "O": 0.47, "Hf": 0.07, "Sn": 0.22, "Nb": 0.22}, "threshold_shift_V": 0.905, "largest_force_left_eV_per_angstrom": 0.039, "dopants": {"Nb": {"effective_coordination_number": 4.77, "oxygen_bond_angstrom": 1.93, "share_of_its_oxygens_on_Si": 0.38, "share_of_its_oxygens_on_Hf": 0.38}, "Sn": {"effective_coordination_number": 5.05, "oxygen_bond_angstrom": 2.032, "share_of_its_oxygens_on_Si": 0.38, "share_of_its_oxygens_on_Hf": 0.5}}, "Si_O_Si_bridges": 40, "oxygens_on_one_Si": 16, "O_O_bonds": 0}, "structure_from_the_learned_potentials": {"cell_angstrom": [10.5, 10.5, 30.0], "elements": "Si O Si O Si O Si Si O O O Si O Si O O O Si O O O O Si O Si O O O O Si O O O O O O Si Si Si Si Si O O O O O Si O O O O O O O O O Si O O O Si Si O O O Si O Si O O Si Si O O Hf Hf O O Hf O Hf O O O O Hf Hf O Hf O Hf O O Hf O O O O O Hf O Hf O O O O Hf O O O O Hf O O Hf O O Hf Hf O O Hf O Hf Hf O Hf O O O Hf O O O Hf O O O O O O Hf Hf O O Sn O Sn O O O O Nb O O O O Sn O Sn O Sn O O O Sn Nb O O", "tags": "0101000011111101111111011001100100101110100001111000001000010100110100101212211221211221122211122111212111112212111122111222121212212212221212221111111111111111111111111", "positions_angstrom": [[3.743, 9.258, 7.53], [2.576, 3.676, 15.144], [0.996, 9.025, 6.688], [4.037, 2.743, 13.097], [5.669, 6.847, 7.696], [3.729, 0.395, 7.743], [1.188, 6.043, 6.369], [9.689, 3.949, 6.138], [7.326, 10.312, 14.894], [0.138, 6.081, 11.886], [6.233, 7.188, 13.202], [5.81, 1.671, 9.738], [8.11, 8.286, 10.579], [0.554, 4.533, 11.639], [6.398, 7.084, 9.121], [6.026, 4.44, 12.962], [1.128, 5.694, 16.175], [6.923, 5.788, 12.792], [0.405, 4.428, 10.039], [9.872, 10.158, 10.412], [8.289, 5.554, 13.725], [10.012, 3.425, 12.228], [3.985, 4.706, 6.49], [6.57, 1.864, 13.459], [10.282, 2.63, 13.63], [5.349, 4.508, 5.565], [6.988, 3.467, 7.398], [5.965, 2.586, 11.069], [1.325, 2.069, 13.587], [10.188, 5.199, 8.803], [9.614, 4.097, 7.765], [7.976, 10.335, 12.286], [8.946, 6.193, 9.088], [3.477, 3.138, 6.729], [2.868, 10.36, 12.114], [4.702, 2.614, 8.81], [1.96, 4.302, 16.513], [8.95, 9.347, 11.438], [2.534, 3.183, 13.553], [4.295, 1.884, 7.426], [5.623, 2.899, 12.639], [2.595, 9.152, 6.381], [4.532, 5.652, 7.741], [8.241, 4.316, 5.432], [0.747, 9.041, 8.299], [1.985, 4.269, 12.425], [0.498, 7.393, 12.761], [5.094, 0.276, 10.122], [8.683, 6.973, 16.097], [8.18, 1.117, 6.394], [0.695, 7.567, 6.022], [9.844, 1.242, 8.403], [0.072, 10.287, 6.2], [0.232, 5.026, 5.551], [1.674, 0.665, 9.597], [2.716, 5.594, 5.965], [6.854, 4.629, 6.247], [5.634, 1.477, 6.614], [7.288, 1.22, 8.805], [3.999, 2.754, 18.791], [9.772, 1.103, 6.752], [7.732, 0.733, 13.624], [5.046, 8.304, 7.193], [3.22, 8.6, 8.923], [7.416, 5.843, 11.244], [7.737, 6.831, 9.999], [6.85, 6.189, 6.757], [0.276, 0.01, 9.138], [0.929, 5.877, 7.98], [10.278, 2.436, 5.954], [0.66, 9.826, 16.226], [7.044, 1.832, 7.309], [3.517, 7.737, 15.411], [3.06, 3.002, 22.555], [0.26, 8.429, 19.299], [1.811, 6.494, 24.141], [5.914, 4.748, 24.565], [4.222, 10.023, 18.889], [10.485, 1.261, 18.645], [0.664, 4.745, 24.568], [1.812, 2.996, 24.141], [9.153, 3.174, 18.879], [8.309, 2.996, 22.556], [3.932, 1.22, 20.89], [6.227, 6.307, 18.74], [9.723, 8.244, 23.037], [7.061, 2.997, 24.142], [9.458, 4.744, 20.922], [2.818, 3.043, 20.441], [0.667, 8.245, 24.562], [4.474, 8.248, 23.037], [5.588, 9.998, 22.752], [4.162, 4.895, 20.463], [7.648, 2.914, 17.338], [0.158, 6.984, 14.291], [0.666, 1.247, 24.564], [8.308, 6.499, 22.555], [6.774, 10.008, 18.8], [0.97, 0.691, 17.038], [5.499, 8.347, 18.992], [3.107, 4.75, 24.513], [2.748, 6.538, 20.351], [0.337, 6.493, 22.752], [8.962, 6.172, 18.779], [4.243, 8.227, 20.854], [8.888, 1.368, 17.172], [5.467, 1.207, 19.046], [3.685, 7.273, 18.585], [0.339, 2.997, 22.751], [3.058, 9.996, 22.554], [9.307, 9.867, 18.775], [9.724, 4.744, 23.038], [1.213, 10.216, 19.521], [1.657, 4.774, 20.46], [8.075, 10.016, 20.444], [6.409, 8.379, 16.92], [8.358, 1.25, 24.513], [1.81, 9.995, 24.139], [7.875, 6.345, 20.496], [9.334, 1.202, 20.801], [1.206, 2.244, 19.889], [9.724, 1.247, 23.038], [5.916, 1.246, 24.567], [7.06, 6.497, 24.14], [7.944, 3.013, 20.574], [3.108, 8.247, 24.512], [2.944, 9.885, 20.466], [3.108, 1.248, 24.506], [4.784, 9.618, 14.077], [8.355, 4.748, 24.51], [4.474, 4.748, 23.038], [1.172, 6.565, 18.832], [8.359, 8.247, 24.513], [8.308, 9.998, 22.556], [7.844, 10.146, 16.817], [5.587, 2.997, 22.753], [3.058, 6.497, 22.555], [5.916, 8.249, 24.564], [6.906, 4.726, 20.924], [0.335, 9.996, 22.752], [9.44, 8.253, 20.863], [4.476, 1.247, 23.036], [7.062, 9.997, 24.142], [5.587, 6.499, 22.75], [9.586, 9.532, 16.099], [2.896, 9.2, 13.706], [8.486, 4.592, 16.477], [2.463, 7.048, 16.958], [6.143, 4.343, 17.012], [1.681, 8.188, 20.766], [10.268, 3.831, 14.746], [0.977, 3.606, 17.625], [7.234, 6.112, 16.944], [2.054, 7.745, 12.652], [6.539, 3.088, 19.067], [3.24, 5.035, 17.335], [9.15, 1.526, 13.915], [0.04, 4.778, 19.137], [6.776, 1.196, 20.649], [5.559, 8.049, 14.92], [6.005, 6.246, 15.614], [4.949, 4.552, 18.581], [6.893, 8.172, 20.474], [6.316, 1.354, 17.172], [1.434, 9.78, 14.837], [3.224, 10.126, 10.249], [9.605, 5.634, 15.032], [9.964, 8.578, 12.43], [1.185, 8.587, 17.262]]}, "structure_after_r2SCAN": {"cell_angstrom": [10.5, 10.5, 30.0], "elements": "Si O Si O Si O Si Si O O O Si O Si O O O Si O O O O Si O Si O O O O Si O O O O O O Si Si Si Si Si O O O O O Si O O O O O O O O O Si O O O Si Si O O O Si O Si O O Si Si O O Hf Hf O O Hf O Hf O O O O Hf Hf O Hf O Hf O O Hf O O O O O Hf O Hf O O O O Hf O O O O Hf O O Hf O O Hf Hf O O Hf O Hf Hf O Hf O O O Hf O O O Hf O O O O O O Hf Hf O O Sn O Sn O O O O Nb O O O O Sn O Sn O Sn O O O Sn Nb O O", "tags": "0101000011111101111111011001100100101110100001111000001000010100110100101212211221211221122211122111212111112212111122111222121212212212221212221111111111111111111111111", "positions_angstrom": [[3.743, 9.258, 7.53], [2.709, 3.366, 15.006], [0.996, 9.025, 6.688], [4.121, 2.53, 12.948], [5.669, 6.847, 7.696], [3.729, 0.395, 7.743], [1.188, 6.043, 6.369], [9.689, 3.949, 6.138], [7.438, 10.115, 14.852], [0.141, 5.83, 12.061], [6.364, 7.024, 13.165], [5.833, 1.654, 9.71], [8.116, 8.18, 10.638], [0.589, 4.344, 11.604], [6.398, 7.084, 9.121], [6.108, 4.279, 12.972], [1.323, 5.411, 16.014], [7.017, 5.608, 12.748], [0.421, 4.414, 10.015], [9.884, 10.087, 10.379], [8.382, 5.368, 13.686], [10.072, 3.173, 12.12], [3.985, 4.706, 6.49], [6.633, 1.692, 13.433], [10.365, 2.426, 13.538], [5.349, 4.508, 5.565], [6.988, 3.467, 7.398], [6.106, 2.531, 11.036], [1.389, 1.825, 13.471], [10.188, 5.199, 8.803], [9.614, 4.097, 7.765], [8.088, 10.203, 12.282], [8.946, 6.193, 9.088], [3.477, 3.138, 6.729], [2.847, 10.183, 12.077], [4.702, 2.614, 8.81], [2.127, 4.005, 16.368], [9.039, 9.222, 11.417], [2.613, 2.927, 13.413], [4.295, 1.884, 7.426], [5.718, 2.747, 12.596], [2.595, 9.152, 6.381], [4.532, 5.652, 7.741], [8.241, 4.316, 5.432], [0.747, 9.041, 8.299], [2.043, 4.031, 12.322], [0.556, 7.215, 12.785], [5.081, 0.288, 10.132], [8.733, 6.671, 16.113], [8.18, 1.117, 6.394], [0.695, 7.567, 6.022], [9.844, 1.242, 8.403], [0.072, 10.287, 6.2], [0.232, 5.026, 5.551], [1.666, 0.676, 9.604], [2.716, 5.594, 5.965], [6.854, 4.629, 6.247], [5.634, 1.477, 6.614], [7.288, 1.22, 8.805], [4.166, 2.339, 18.66], [9.772, 1.103, 6.752], [7.807, 0.578, 13.604], [5.046, 8.304, 7.193], [3.22, 8.6, 8.923], [7.439, 5.694, 11.187], [7.722, 6.767, 9.997], [6.85, 6.189, 6.757], [0.278, 0.005, 9.122], [0.929, 5.877, 7.98], [10.278, 2.436, 5.954], [0.806, 9.483, 16.178], [7.044, 1.832, 7.309], [3.624, 7.478, 15.346], [3.287, 2.595, 22.461], [0.418, 7.911, 19.21], [2.038, 6.087, 24.047], [6.142, 4.342, 24.471], [4.415, 9.628, 18.807], [10.652, 0.815, 18.656], [0.892, 4.338, 24.474], [2.039, 2.59, 24.047], [9.329, 2.894, 18.775], [8.536, 2.589, 22.461], [4.115, 0.826, 20.793], [6.496, 5.906, 18.566], [9.95, 7.837, 22.943], [7.288, 2.59, 24.048], [9.714, 4.311, 20.844], [3.038, 2.643, 20.342], [0.894, 7.838, 24.468], [4.701, 7.842, 22.943], [5.816, 9.591, 22.658], [4.416, 4.471, 20.318], [7.864, 2.575, 17.229], [0.18, 6.93, 14.347], [0.894, 0.84, 24.47], [8.536, 6.093, 22.461], [6.963, 9.608, 18.701], [1.127, 0.31, 17.041], [5.704, 7.961, 18.892], [3.335, 4.343, 24.419], [3.031, 6.149, 20.238], [0.564, 6.086, 22.658], [9.521, 6.023, 18.875], [4.468, 7.827, 20.756], [9.032, 0.963, 17.254], [5.667, 0.816, 18.917], [3.954, 6.896, 18.454], [0.566, 2.59, 22.657], [3.285, 9.589, 22.46], [9.493, 9.376, 18.71], [9.951, 4.338, 22.944], [1.37, 9.803, 19.51], [1.913, 4.407, 20.423], [8.276, 9.611, 20.347], [6.473, 8.042, 16.766], [8.586, 0.843, 24.419], [2.037, 9.588, 24.044], [8.179, 6.005, 20.41], [9.548, 0.797, 20.686], [1.379, 1.952, 19.764], [9.951, 0.84, 22.943], [6.143, 0.84, 24.473], [7.287, 6.091, 24.046], [8.139, 2.663, 20.466], [3.336, 7.84, 24.418], [3.124, 9.481, 20.367], [3.335, 0.842, 24.412], [4.86, 9.371, 13.974], [8.582, 4.341, 24.416], [4.701, 4.341, 22.944], [1.55, 6.138, 18.693], [8.586, 7.84, 24.419], [8.535, 9.591, 22.462], [7.994, 9.784, 16.724], [5.815, 2.59, 22.659], [3.286, 6.09, 22.461], [6.144, 7.843, 24.47], [7.182, 4.386, 20.807], [0.562, 9.589, 22.657], [9.646, 7.878, 20.837], [4.703, 0.84, 22.942], [7.289, 9.59, 24.048], [5.815, 6.092, 22.656], [9.731, 9.226, 16.001], [2.979, 8.976, 13.601], [8.61, 4.288, 16.371], [2.644, 6.713, 16.88], [6.258, 3.911, 16.824], [1.895, 7.741, 20.642], [10.416, 3.662, 14.615], [1.171, 3.322, 17.498], [7.208, 5.733, 16.702], [2.13, 7.474, 12.644], [6.713, 2.752, 18.95], [3.45, 4.68, 17.17], [9.201, 1.395, 13.952], [0.336, 4.375, 19.082], [6.989, 0.825, 20.513], [5.602, 7.8, 14.844], [5.953, 5.891, 15.434], [5.106, 4.123, 18.409], [7.115, 7.762, 20.366], [6.507, 1.002, 17.089], [1.585, 9.546, 14.797], [3.223, 10.133, 10.207], [9.74, 5.436, 14.962], [10.105, 8.424, 12.334], [1.304, 8.208, 17.185]]}, "run_times": ["melt and quench of 2 cells with the learned potential PET-MAD, 64 runs (169 atoms): 3,264 to 5,570 s each on 4 vCPUs (AMD EPYC, Intel Xeon).", "r²SCAN relaxation, 126 runs (169 atoms): 157 to 1,310 s each on 16 vCPUs (AMD EPYC, Intel Xeon).", "HSE06 single point, 3 runs (169 atoms): 434 to 859 s each on 16 vCPUs (AMD EPYC, Intel Xeon)."]}